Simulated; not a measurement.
{"formula": "YbAgGe", "space_group": "P-62m", "property": "relaxed structure and ground state", "method": {"name": "vdW-DF3-opt2", "program": "VASP 6.6.1", "in_general": "The crystal is relaxed with density functional theory in VASP, a plane-wave PAW code, using vdW-DF3-opt2, a nonlocal van der Waals functional, with spin. DFT starts from a learned potential's guess (PET-MAD or PET-OMat) where that lies near the starting structure, and from the starting structure too where the guess goes far. A few collinear magnetic orders are tried wherever a moment survives, and the relaxation keeps the starting symmetry unless such an order lowers it. All this is at 0 K, for perfectly ordered crystals, without zero-point energy, spin–orbit coupling or a Hubbard U. VASP gives the energies, forces and stresses, and our own optimiser moves the atoms and the cell, with the stress corrected for the finite cutoff."}, "notes": ["Yb's 4f electrons are in the valence. Functionals often place such levels poorly, and we haven't tested vdW-DF3-opt2 on them."], "values": {"volume_Å3_per_atom": 20.37, "density_g_per_cm3": 9.61, "formation_energy_eV_per_atom": -0.531, "band_gap_eV": 0.0, "magnetic_order": "none"}, "structure": {"cell": {"a": 7.073, "c": 4.232}, "sites": [["Yb", "3f", 0.4211, 0, 0], ["Ag", "3g", 0.7534, 0, 0.5], ["Ge", "1a", 0, 0, 0], ["Ge", "2d", "1/3", "2/3", 0.5]], "relaxed_in": "vdW-DF3-opt2", "starting_structure": "a measured one from the Crystallography Open Database", "before_relaxation": {"space_group": "P-62m", "cell": {"a": 7.052, "c": 4.139}, "sites": [["Yb", "3f", 0.4184, 0, 0], ["Ag", "3g", 0.7499, 0, 0.5], ["Ge", "1a", 0, 0, 0], ["Ge", "2d", "1/3", "2/3", 0.5]]}}, "measured": ["Measured at an unlisted temperature: a = 7.052 Å and c = 4.139 Å (Zeitschrift für Kristallographie 212, 58, 1997; COD 8103393). The relaxed volume is 2.9% larger. In the measured cell, the relaxed fractional coordinates put every atom within 0.03 Å of its measured place."], "notes_on_the_results": {"notes": ["Relaxed YbAgGe: space group P-62m, 9 atoms in the primitive cell, 20.37 Å³ per atom, 9.61 g/cm³", "Neighbours: Yb has 5 Ge (1 at 2.98 and 4 at 2.99 Å), 6 Ag (2 at 3.16 and 4 at 3.35 Å) and 4 Yb at 3.67 Å. Ag has 4 Ge (2 at 2.72 and 2 at 2.74 Å), 2 Ag at 3.02 Å and 6 Yb (2 at 3.16 and 4 at 3.35 Å). Ge1 has 6 Ag at 2.74 Å and 3 Yb at 2.98 Å. Ge2 has 3 Ag at 2.72 Å and 6 Yb at 2.99 Å.", "Formation energy: −0.531 eV per atom, from fcc Yb (space group Fm-3m), fcc Ag (space group Fm-3m) and Ge (space group Fd-3m).", "Magnetism: no moments. No lower state came from starting with parallel spins.", "Band gap (vdW-DF3-opt2): none, so it is a metal. The density of states at the Fermi level, averaged over about 0.1 eV, is 1.15 per eV per atom."]}, "run_times": {"this_calculation": ["VASP, vdW-DF3-opt2 single point, 4 runs (9 atoms): from 77 s (200 k-points, light settings) to 4.9 min (200 k-points, spin-polarised, light settings) on 16 vCPUs, summing to 11 min.", "The learned potential PET-OMat, finite-difference Hessian to precondition DFT's relaxation, 2 runs (9 atoms): 10 to 11 s each on 4 vCPUs (AMD EPYC).", "VASP, vdW-DF3-opt2 relaxation, 2 runs (9 atoms): 14 min (360 k-points, 5 steps) and 29 min (112 k-points, 11 steps) on 16 vCPUs.", "VASP, vdW-DF3-opt2 single point with band energies (9 atoms, 324 k-points, bands at 88 k-points): 5.8 min on 16 vCPUs (Intel Xeon).", "Together these used 16 vCPU-hours."]}}